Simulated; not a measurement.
{"formula": "MgCd2ZnTe4", "space_group": "I-4", "property": "point defect", "of": {"defect": "Al on Zn's site"}, "method": {"name": "r²SCAN+rVV10 supercell at one k-point, searched from several starting structures in PBEsol, corrected for its size, and set against HSE06's band edges", "program": "VASP 6.6.1, with our DFT code for the band edges and the permittivity, and pydefect 0.10.1 for the correction", "known_error": "Twenty donors' levels were 0.15 eV from measured ones on average, but the seven deeper than 0.1 eV were 0.4 off and the worst 1.4; formation energies were 0.5 eV off for Schottky and Frenkel pairs, nearly all in halides, and a like calculation of neutral oxygen vacancies was 0.8 eV off."}, "notes": ["Charges from +1 to −1 were calculated, in a supercell of 48 atoms whose images lie 11.9 Å apart. There, at one mean-value k-point, away from Γ, VASP relaxed ten defect structures with PBEsol, and then, with r²SCAN+rVV10, the best at each charge that the defect held. A relaxation stops, often at its first step in the second functional, once it is predicted to gain under 4 meV more in the first or 8 meV in the second, and that gain is counted. One that runs out of steps may have up to 50 meV left. The size correction (after Kumagai and Oba) uses a static permittivity of 9.5 to 9.6 by axis.", "Only the nearest neighbours are listed, so longer bonds may be left out.", "The remaining notes are on the crystal's structure and ground state.", "The gap in r²SCAN+rVV10 is typically 20 to 30% too narrow, by our tests.", "With spin–orbit coupling a gap in r²SCAN+rVV10 is usually too narrow, so it needn't be nearer the real one than the gap without."], "values": {"host_band_gap_eV": 2.14, "stable_charges": [1, 0], "transition_levels": [{"charges": "+1/0", "above_valence_band_eV": 2.12, "below_conduction_band_eV": 0.02, "kind": "shallow donor"}], "formation_energy_with_fermi_level_at_valence_band_top_eV": {"+1": -1.14, "0": 0.98, "-1": 3.42}, "formation_energy_with_fermi_level_in_mid_gap_eV": -0.07, "growth_for_these_energies": {"favours_the_defect": "most", "chemical_potentials_from_elements_at_0_K_eV": {"Al": 0.0, "Zn": -0.12}, "in_equilibrium_with": ["the phases into which the crystal would decompose, in its place", "elemental Al", "solid CdTe from the Materials Project", "solid MgTe from the Materials Project", "solid CdAl₂Te₄ from the Materials Project"]}}, "structure": {"cell": {"a": 6.387, "c": 12.766}, "sites": [["Mg", "2a", 0, 0, 0], ["Cd", "2b", 0, 0, 0.5], ["Cd", "2c", 0, 0.5, 0.25], ["Zn", "2d", 0, 0.5, 0.75], ["Te", "8g", 0.2345, 0.2593, 0.8711]], "relaxed_in": "r²SCAN+rVV10", "starting_structure": "a calculated one from the Open Quantum Materials Database"}, "ground_state": {"method": "r²SCAN+rVV10", "program": "our DFT code", "energy_above_hull_meV_per_atom": 8, "magnetic_order": "none"}, "notes_on_the_results": {"notes": ["Aligned by the mean electrostatic potential, HSE06's valence-band top lies 0.25 eV below r²SCAN+rVV10's, and its conduction-band bottom 0.16 eV above r²SCAN+rVV10's, whose gap is 1.74 eV with the supercell's settings. These values leave out spin–orbit coupling, which narrows the ground state's gap by 0.26 eV. Unless it is said below, a deep level stays put while those edges move, so its depth changes by that edge's shift.", "The level (+1/0) is shallow: no deeper state of its electron was found by a search that began in PBEsol, and a hydrogen-like model with a calculated band mass of 0.14 free-electron masses binds it by roughly 0.021 eV. No negative state was found to be stable in the gap (though the crossing (+1/−1) lies only 0.14 eV inside the conduction band).", "At a charge of +1, it has 4 Te at 2.65 Å, where Zn had 4 Te at 2.64 Å.", "At a charge of −1 it or the atoms near it can rearrange, but the best such structure that was found misses being stable by 0.30 eV where it comes nearest: it has 3 Te at 2.78 to 2.81 Å, 1 Mg at 3.00 Å and 2 Cd at 3.12 to 3.21 Å, where Zn had 4 Te at 2.64 Å (of which 1 Te is now 4.36 Å away), and lies 1.9 Å off the site.", "These energies put the crystal 8 meV per atom above its competing phases of other formulas, which is within the functional's error, so it is taken as level with them, which narrows the chemical potentials' range or fixes them.", "With the Fermi level less than 1.14 eV above the valence-band top its energy is below zero, so it would form until it had pushed the Fermi level back."]}, "run_times": {"this_property": ["Our DFT code, r²SCAN single point, 2 runs (8 atoms): 14 s (128 k-points) and 20 s (32 k-points) on 4 vCPUs.", "Our DFT code, r²SCAN single point with band energies (8 atoms, 32 k-points, bands at 49 k-points): 5 s on 16 vCPUs (AMD EPYC).", "Our DFT code, r²SCAN single point with band energies, 2 runs (8 atoms): 6 s (75 k-points, bands at 4 k-points) and 12 s (32 k-points, bands at 13 k-points) on 4 vCPUs.", "Our DFT code, HSE06 single point with band energies (8 atoms, 32 k-points, bands at 1 k-point): 43 s on 16 vCPUs (Intel Xeon).", "Our DFT code, r²SCAN DFPT Γ-point phonons, permittivity and Born charges with their ground state (8 atoms, 75 k-points, 7×7×7 k-mesh for the density and further k-points of its own for the field's response): 3.4 min on 4 vCPUs (Intel Xeon 6975P-C).", "pydefect, finite-size charge corrections, 15 runs: 1 to 3 s each on 4 vCPUs (Intel Xeon), summing to 30 s.", "Its runs, timed or not, include those on the perfect crystal, and any on an element, but not those behind its hull of competing phases."]}}